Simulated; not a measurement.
{"formula": "Tl4Br3F2", "space_group": "C2/m", "property": "Bader charges", "method": {"name": "r²SCAN+rVV10, with Bader's analysis of the density", "program": "our DFT code", "known_error": "In our tests on over 100 crystals, our DFT code's and VASP's mean charges of an element differed by 0.01 e in the median, and by about 0.3 e at most, in perchlorates, where our DFT code's match a calculation with all the electrons."}, "notes": ["A Bader charge is not an oxidation state: in a salt it's usually smaller, and in an alloy it also counts how the atoms share the space.", "Our own script averages the atoms' charges, and gives any maximum of the density on a bond between two like atoms of a non-metal or metalloid to those atoms.", "Electrons between the atoms, as in an electride, count as an atom's unless the density has a maximum there.", "The values leave out spin–orbit coupling."], "structure": {"cell": {"a": 14.108, "b": 4.204, "c": 9.684, "beta": 120.5}, "sites": [["Tl", "4i", 0.1061, 0, 0.421], ["Tl", "4i", 0.3152, 0, 0.8904], ["Br", "2a", 0, 0, 0], ["Br", "4i", 0.3689, 0, 0.2751], ["F", "4i", 0.3115, 0, 0.6406]], "relaxed_in": "r²SCAN+rVV10", "starting_structure": "a calculated one from the Alexandria database"}, "values": {"mean_charges_e": {"Tl": 0.8, "Br": -0.55, "F": -0.78}, "mean_basin_volumes_Å3": {"Tl": 28.0, "Br": 35.1, "F": 15.2}}, "ground_state": {"method": "r²SCAN+rVV10", "program": "our DFT code", "energy_above_hull_meV_per_atom": 70, "magnetic_order": "none"}, "run_times": {"this_property": ["Our DFT code, r²SCAN+rVV10 single point with Bader charges (9 atoms, 400 k-points): 8 s on 16 vCPUs (AMD EPYC)."]}}